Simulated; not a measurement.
{"material": "A free film of β (C2/m) Ga2O3 with (-201) faces, 6 layers of cations thick, at -2% biaxial strain, bare", "series": ["A free film of β (C2/m) Ga2O3 with (-201) faces, 6 layers of cations thick, bare. What changes is the strain."], "method": "Plane-wave PAW DFT in VASP 6.6.1, with static nuclei and a 600 eV cutoff, on a neutral periodic film of Ga12O18 with 14 Å of vacuum and a dipole correction. It was cut from the crystal's r²SCAN+rVV10 structure (indexed on a cell of 12.246, 3.042 and 5.813 Å at 90.0°, 103.8° and 90.0°), with a face of 2.981 × 7.376 Å at 78.3°. Energies are on a 4×2 k-mesh that is shifted off Γ. Levels are on a 6×2 one with Γ, which can miss a band's edge, and so are HSE06's energies, as differences from r²SCAN+rVV10's. One-shot HSE06 is HSE06's energy and levels on r²SCAN+rVV10's orbitals, without self-consistency. There is no vibrational energy, substrate or electrode. The learned potential PET-MAD, with an electrostatic term of ours, relaxed 154 arrangements of a face on 1 cut between the layers of cations, with the inside held, and then 10 whole films. With its steps, r²SCAN+rVV10 relaxed 1 structure. No larger cell was searched, and no other phase unless the film fell into it. Every atom was free, with no symmetry. The other functionals' values are single points on that structure and on its crystal's. By our own marks, a film keeps its phase if at most a twentieth of its middle layers' bonds break, as few are new, and as vectors they lie within 0.35 Å of the crystal's on average. A bond that moves by over 1.2 Å counts as broken.", "known_errors": ["r²SCAN+rVV10's bare surface energies, as means over Wulff shapes, against 17 measured on oxides, nearly all by calorimetry on powders: 28% off on average (our mark is 25%), and 7 are too large in size; the changes between them are 79% off (mark 50%), and 37 of 49 go the right way. This missed our marks. The measurements disagree too: monoclinic ZrO2 has 3.45 J/m² by its heat of solution (Radha et al., 2009), and 1.93 by that of adsorbing water (Drazin and Castro, 2015).", "r²SCAN+rVV10's shifts of the outer atoms, against 18 from diffraction on TiO2, Al2O3, MgO and ZnO: 64% off on average (our mark is 40%), and 12 are too large in size; 16 of 18 have the right sign. This missed our marks.", "The crystals' ionisation energies in HSE06, one-shot or self-consistent, against 9 from photoemission on oxides and GaN: 7% off on average (our mark is 10%), and 3 are too large in size; the changes between them are 71% off (mark 50%), and 24 of 27 go the right way. This missed our marks.", "A search with twice the effort, from another seed, found a lower form, by over 0.02 J/m², in 0 of 40 bare films that keep their phase. The largest gain was 0.00 J/m², or 0% of their mean surface energy.", "The records give the forms so found, but a film with no such start may have missed as much.", "In PBEsol, Quantum ESPRESSO's energies for each area differ from VASP's by 1.1% on average, in 82 of our bare films.", "On average over the 11 of our bare Ga2O3 films that had both, one-shot HSE06 differs from self-consistent HSE06 by 0.3% in the energy for each area, +0.09 eV (+1.2%) in the ionisation energy and +0.02 eV (+0.5%) in the gap."], "thickness_at_the_crystal's_density_nm": 1.43, "r²SCAN+rVV10_phase": "Of the 28 bonds that its middle has as cut, it has broken 0, and it has made 0 new. As vectors they lie 0.11 Å from the crystal's. The coordination there is 4.9. So it keeps its phase.", "energies": {"about": "The film's energy over that of its crystal under the same strain, for the area of its two faces, so it's their mean.", "surface_energy_J_per_m2": {"r²SCAN+rVV10": 1.448, "r²SCAN": 1.231, "PBEsol": 1.049, "LDA": 1.213, "one-shot HSE06": 1.096, "spread_as_percent_of_the_main_value": 28}, "the_compound's_usual_phase": "β (C2/m)", "the_film's_energy_over_that_phase's_crystal_meV_per_cation": {"r²SCAN+rVV10": 345.7, "r²SCAN": 303.8, "PBEsol": 261.1, "LDA": 277.0, "one-shot HSE06": 271.6}, "its_own_crystal's_part_of_that_meV_per_cation": {"r²SCAN+rVV10": 21.3, "r²SCAN": 28.0, "PBEsol": 26.2, "LDA": 5.3, "one-shot HSE06": 26.0}}, "r²SCAN+rVV10_stress": {"about": "The film's stress beyond its crystal's, as the mean of its two faces. It's positive where a face would shrink, and x is along the cell's first axis.", "surface_stress_N_per_m": {"xx": -2.76, "yy": -3.08, "xy": -0.01}, "the_crystal's_own_GPa": {"xx": -8.33, "yy": -5.81, "xy": 0.01}}, "levels_eV": {"the_top's_vacuum_over_the_bottom's": {"r²SCAN+rVV10": 0.0, "r²SCAN": 0.0, "PBEsol": 0.0, "LDA": 0.0}, "about_the_edges": "Against the vacuum beside each face. The film's own edges are its last filled and first empty levels, wherever in the film they lie. The crystal's edges are those of the bulk, placed by the mean potential at the middle layers' cations, so they leave out surface states and confinement.", "the_film's_own_edges": {"r²SCAN+rVV10": {"top": {"ionisation_energy": 8.06, "electron_affinity": 5.06}, "bottom": {"ionisation_energy": 8.06, "electron_affinity": 5.05}, "gap": 3.0}, "one-shot HSE06": {"top": {"ionisation_energy": 8.92, "electron_affinity": 4.74}, "bottom": {"ionisation_energy": 8.92, "electron_affinity": 4.74}, "gap": 4.18}}, "the_crystal's_edges": {"r²SCAN+rVV10": {"top": {"ionisation_energy": 8.38, "electron_affinity": 5.31}, "bottom": {"ionisation_energy": 8.38, "electron_affinity": 5.3}, "gap": 3.07}, "one-shot HSE06": {"top": {"ionisation_energy": 9.22, "electron_affinity": 4.97}, "bottom": {"ionisation_energy": 9.22, "electron_affinity": 4.97}, "gap": 4.25}}}, "r²SCAN+rVV10_structure": {"about": "Coordinations are Hoppe's effective ones, with their weighted bond lengths. An anion's charge is Bader's, with its hydrogens'. A face's anions are those down to 1.2 Å under its outer layer of cations.", "space_group_within_0.05_A": "P-1", "its_cut_leaves_two_like_faces": true, "the_crystal": {"coordination": 4.9, "bond_A": 1.918, "bader_charge_e": 1.96, "anions": ["4 O on 3 cations at 1.88 Å, -1.30 e", "2 O on 4 cations at 1.99 Å, -1.31 e"]}, "layers_of_cations_from_the_top": {"coordination": [4.6, 4.8, 4.9, 4.9, 4.8, 4.6], "bond_A": [1.898, 1.916, 1.917, 1.917, 1.916, 1.898], "bader_charge_e": [1.94, 1.93, 1.95, 1.95, 1.93, 1.94]}, "each_face's_anions_and_any_foreign_ones_inside": {"top": ["3 O on 3 cations at 1.87 Å, -1.26 e", "1 O on 4 cations at 2.03 Å, -1.31 e"], "bottom": ["3 O on 3 cations at 1.87 Å, -1.26 e", "1 O on 4 cations at 2.03 Å, -1.31 e"]}, "cell_A": [[2.981, 0.0, 0.0], [1.491, 7.224, 0.0], [0.0, 0.0, 27.1]], "fractional_positions": {"O": "0.2136 0.5770 0.7413; 0.8727 0.2590 0.7140; 0.5351 0.9333 0.7085; 0.7297 0.5448 0.6557; 0.4113 0.1824 0.6354; 0.0754 0.8533 0.6242; 0.2905 0.4300 0.5436; 0.9651 0.0805 0.5423; 0.6312 0.7470 0.5374; 0.1882 0.6343 0.4626; 0.8549 0.3009 0.4578; 0.5295 0.9513 0.4564; 0.7421 0.5281 0.3758; 0.4063 0.1991 0.3646; 0.0875 0.8366 0.3443; 0.2818 0.4483 0.2915; 0.9444 0.1226 0.2861; 0.6033 0.8046 0.2587", "Ga": "0.6561 0.6921 0.7204; 0.3116 0.3811 0.6880; 0.9796 0.0440 0.6750; 0.6398 0.7243 0.6061; 0.4094 0.1921 0.5682; 0.7521 0.5069 0.5017; 0.0679 0.8745 0.4983; 0.4107 0.1893 0.4318; 0.1777 0.6572 0.3940; 0.8373 0.3376 0.3251; 0.5055 0.0004 0.3120; 0.1609 0.6895 0.2796"}}, "run_times": ["a crystal's r²SCAN+rVV10 relaxation in VASP, with steps from PET-MAD, 2 runs (10 atoms): 616 to 1,041 s each on 16 vCPUs (AMD EPYC).", "a search of the faces with the learned potential PET-MAD, 2 runs (30 atoms): 122 to 163 s each on 16 vCPUs (AMD EPYC).", "a film's r²SCAN+rVV10 relaxation in VASP, with steps from PET-MAD (30 atoms): 597 s on 16 vCPUs (AMD EPYC).", "a film's single points in VASP, in r²SCAN+rVV10, r²SCAN, PBEsol and the LDA, with Bader's charges by critic2 (30 atoms): 618 s on 16 vCPUs (AMD EPYC).", "a film's one-shot HSE06 single point in VASP, after one in r²SCAN+rVV10 (30 atoms): 552 s on 16 vCPUs (AMD EPYC).", "a crystal's single points in VASP, in r²SCAN+rVV10, r²SCAN, PBEsol and the LDA, with Bader's charges by critic2, 2 runs (10 atoms): 326 to 376 s each on 8 vCPUs (AMD EPYC, Intel Xeon).", "a crystal's one-shot HSE06 single point in VASP, after one in r²SCAN+rVV10, 3 runs (10 atoms): 211 to 464 s each on 16 vCPUs (AMD EPYC, Intel Xeon).", "a crystal's single points in VASP, in r²SCAN+rVV10, r²SCAN, PBEsol and the LDA, with Bader's charges by critic2 (10 atoms): 281 s on 16 vCPUs (Intel Xeon)."]}